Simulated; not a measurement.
{"formula": "Mg5Rh", "space_group": "C2/m", "property": "surface energy and work function", "of": {"face": "(0 0 1)", "terminations": ["Mg, with Mg at 1.38 Å and Mg at 2.41 Å beneath it as cut", "Mg, with Mg at 1.03 Å and Rh at 1.98 Å beneath it as cut"]}, "method": {"name": "r²SCAN on a slab", "program": "dft", "known_error": "In our r²SCAN tests, work functions were 0.2 eV too low on average and up to 0.7 (37 faces of 16 crystals), and five elements' mean surface energies within 21% of measurement; compounds' are untested."}, "notes": ["The surface stress is rough: in our test on one face of a metal, it went from 0.8 to 1.9 N/m with the mesh and the thickness.", "The cut breaks 40.4 Mg–Mg (2.98 to 3.39 Å) bonds per nm², for the two new faces together.", "The slab's two sides differ, so its energy and stress are their means, and any pair of numbers is in the order of the terminations.", "The slab is bare and stoichiometric. A learned potential (PET-OMat) chose its cut and starting positions, from which r²SCAN relaxed it, with its middle held. A reconstruction may have been missed, and no other thickness was tried."], "caution": "The crystal's structure or ground state is in some doubt; see the notes after the results.", "structure": {"cell": {"a": 10.665, "b": 3.252, "c": 7.167, "beta": 110.28}, "sites": [["Mg", "2a", 0, 0, 0], ["Mg", "4i", 0.3385, 0, 0.2057], ["Mg", "4i", 0.357, 0, 0.6409], ["Rh", "2c", 0, 0, 0.5]], "relaxed_in": "r²SCAN", "starting_structure": "a calculated one from the Alexandria database", "slab": {"atoms": 12, "thickness_A": 13.4, "surface_cell": {"a": 3.25, "b": 5.57, "gamma": 107.0}}}, "values": {"mean_surface_energy_J_per_m2": 0.79, "work_function_eV": [3.69, 3.42], "mean_tensile_surface_stress_averaged_over_directions_N_per_m": 1.1, "outer_atoms_move_out_from_slab_middle_A": [{"Mg": 0.16}, {"Mg": -0.13}]}, "ground_state": {"method": "r²SCAN", "program": "dft", "energy_above_hull_meV_per_atom": 42, "magnetic_order": "none"}, "notes_on_the_results": {"notes": ["Another cut of this face gives 0.75 J/m².", "The remaining notes are on the crystal's structure and ground state.", "Learned potentials relaxed some other structures of this formula and put them higher, and DFT didn't calculate them, so one may still be lower."]}, "run_times": {"this_property": ["The learned potential PET-OMat, first guess at the structure, which DFT may not use (6 atoms): 9 s on 4 vCPUs (AMD EPYC).", "The learned potential PET-OMat, screening and relaxations of candidate slabs, 3 runs (at most 112 atoms): from 28 s (1 face) to 4.9 min (14 faces) on 16 vCPUs (AMD EPYC), summing to 6.2 min.", "r²SCAN relaxation in a fixed cell, 5 runs (cell with vacuum): from 10 s (18 atoms, 72 k-points, 4 steps) to 54 s (36 atoms, 36 k-points, 4 steps) on 16 vCPUs, summing to 2.7 min.", "r²SCAN single point, 10 runs: from 11 s (6 atoms, 1,700 k-points) to 76 s (36 atoms, 68 k-points, cell with vacuum) on 16 vCPUs, summing to 6.0 min.", "Together these used 4.0 vCPU-hours.", "These runs were for 5 cuts of its faces together."]}}